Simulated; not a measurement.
{"formula": "ZnMnHfS4", "space_group": "Imma", "property": "electric field gradients and quadrupole couplings", "method": {"name": "r²SCAN", "program": "dft", "known_error": "In our tests on 74 crystals, none a known magnet or with a U, 83 quadrupole couplings lay typically 10% from the measured ones, but small ones can be far off, and in four salts with nearly degenerate d orbitals Fe's Mössbauer splittings were mostly 1.6 to 3 times too large."}, "notes": ["The gradients are for atoms at rest. Vzz is the tensor's principal value of largest size. A coupling is the size of eQVzz/h, for the isotope's tabulated quadrupole moment Q (Stone, IAEA, INDC(NDS)-0833, 2021). A site's number counts its element's sites in the structure's order.", "Spin–orbit coupling is left out, which can move the gradients at and beside Hf. In our tests it moved some heavy elements' by next to nothing, and Bi's in Bi₂Se₃ by over half.", "The gradients are those of the magnetic state, whose order, uneven filling of the orbitals or slight distortion can give a site a gradient or an asymmetry that the structure's symmetry forbids. Where it makes a site's atoms differ, the largest is given. An NQR line leaves out the hyperfine field of that order, which would split it.", "The remaining notes are on the crystal's structure and ground state.", "r²SCAN can give a metal moments that are too large, or that the real one lacks, and can choose the wrong order."], "caution": "Some of these results are doubtful; see the notes after them.", "structure": {"cell": {"a": 7.293, "b": 7.392, "c": 10.516}, "sites": [["Zn", "4e", 0, 0.25, 0.6421], ["Mn", "4c", 0.25, 0.25, 0.25], ["Hf", "4a", 0, 0, 0], ["S", "8h", 0, 0.0134, 0.2403], ["S", "8i", 0.2425, 0.25, 0.9998]], "relaxed_in": "r²SCAN", "starting_structure": "a calculated one from the Alexandria database"}, "values": {"sites": {"Zn": {"Vzz_1e21_V_per_m2": -2.87, "asymmetry": 0.79, "isotope": "67Zn", "quadrupole_coupling_size_MHz": 8.48, "highest_NQR_line_MHz": 2.32}, "Mn": {"Vzz_1e21_V_per_m2": 2.61, "asymmetry": 0.23, "Vzz_axis": "along c (towards a neighbouring S)", "isotope": "55Mn", "quadrupole_coupling_size_MHz": 20.8, "highest_NQR_line_MHz": 6.18}, "Hf": {"Vzz_1e21_V_per_m2": -8.77, "asymmetry": 0.54, "isotope": "177Hf", "quadrupole_coupling_size_MHz": 715, "highest_NQR_line_MHz": 148}, "S1": {"Vzz_1e21_V_per_m2": 5.59, "asymmetry": 0.13, "isotope": "33S", "quadrupole_coupling_size_MHz": 9.38, "highest_NQR_line_MHz": 4.7}, "S2": {"Vzz_1e21_V_per_m2": 4.67, "asymmetry": 0.22, "isotope": "33S", "quadrupole_coupling_size_MHz": 7.83, "highest_NQR_line_MHz": 3.95}}}, "ground_state": {"method": "r²SCAN", "program": "dft", "energy_above_hull_meV_per_atom": 51, "magnetic_order": "antiferromagnetic"}, "notes_on_the_results": {"notes": ["By Löwdin's projections, Mn's d orbitals hold 5.35 electrons, and dxy + dx²−y² − (dxz + dyz)/2 − dz² is +0.01, with z along the axis of Vzz. These counts move charge from anions to cations, so they compare only between sites with like neighbours, and to about 0.03 electron. A positive imbalance makes Vzz more positive, but uneven p orbitals, which aren't counted, often outweigh it.", "At Zn, Hf, S1 and S2, a coarser mesh of k-points may change the gradient by up to a quarter, or by 0.04 × 10²¹ V/m² where it is small.", "The remaining notes are on the crystal's structure and ground state.", "The ground state's bands, in r²SCAN, touch or overlap only slightly, and that functional can close a real gap."]}, "run_times": {"this_property": ["r²SCAN single point with electric field gradients, 2 runs (28 atoms, spin-polarised): 33 s (96 k-points) and 55 s (200 k-points) on 16 vCPUs (AMD EPYC).", "r²SCAN single point (28 atoms, 150 k-points, spin-polarised): 65 s on 16 vCPUs (AMD EPYC).", "Together these used 41 vCPU-minutes."]}}